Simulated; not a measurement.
{"formula": "TlCoF3", "space_group": "Pm-3m", "property": "electronic permittivity and Born charges", "method": {"name": "HSE06 perturbation theory, with the ions held, on the structure from r²SCAN+U (U = 2.3 eV on Co), in its magnetic order and averaged over that order's domains", "program": "dft", "known_error": "In our tests of HSE06 on 15 magnetic insulators, beside four in which it gave no value or didn't finish, the electronic permittivity was typically 6% from the measured one, and no crystal's mean error was much over 10%, except in two compounds of Eu, whose values were 20 and 51% too high."}, "notes": ["The indices and the reflectance, at normal incidence, hold well below the gap and above the vibrations, and the polarisability is by Clausius and Mossotti's relation.", "Tensors have x along a and y in the plane of a and b, and a Born tensor is that of the atom at its site's listed position, with a row for each direction of the field.", "The structure's stability wasn't tested in HSE06.", "The values leave out spin–orbit coupling.", "The remaining notes are on the crystal's structure and ground state.", "In our tests on five chlorides and bromides, the gap in r²SCAN with a U was up to 1.5 eV too narrow. We have tested no fluoride, whose gap may be several eV too narrow.", "r²SCAN+U can choose the wrong magnetic order, or give one to a crystal that really has none."], "values": {"electronic_permittivity": 3.18, "refractive_index": 1.78, "principal_refractive_indices": [1.783, 1.783, 1.783], "birefringence": 0.0, "reflectance_below_the_gap": 0.079, "electronic_polarisability_Å3_per_formula_unit": 7.11, "electronic_permittivity_tensor": [[3.18, 0, 0], [0, 3.18, 0], [0, 0, 3.18]], "born_charges_e": [{"site": "Tl", "mean": 1.87}, {"site": "Co", "mean": 2.43}, {"site": "F", "mean": -1.43, "tensor": [[-1.64, 0, 0], [0, -1.33, 0], [0, 0, -1.33]]}]}, "structure": {"cell": {"a": 4.136}, "sites": [["Tl", "1a", 0, 0, 0], ["Co", "1b", 0.5, 0.5, 0.5], ["F", "3c", 0, 0.5, 0.5]], "relaxed_in": "r²SCAN+U (U = 2.3 eV on Co)", "starting_structure": "a calculated one from the Materials Cloud three-dimensional crystals database, as copied in the data set Massive Atomic Diversity"}, "ground_state": {"method": "r²SCAN+U", "program": "dft", "energy_above_hull_meV_per_atom": 0, "magnetic_order": "antiferromagnetic"}, "run_times": {"this_property": ["HSE06 single point (10 atoms, 16 k-points, spin-polarised): 26 s on 16 vCPUs (AMD EPYC).", "HSE06 DFPT permittivity and Born charges with their ground state (10 atoms, 16 k-points, further k-points of its own for the field's response, spin-polarised): 76 s on 16 vCPUs (AMD EPYC).", "Together these used 27 vCPU-minutes."]}}